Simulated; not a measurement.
{"formula": "SrAu4Cd2", "space_group": "I4/mmm", "property": "orbital make-up of the electronic states", "method": {"name": "r²SCAN, with Löwdin's projections of the states", "program": "our DFT code", "known_error": "In our tests on 61 crystals, our DFT code and VASP agreed within 0.05 eV on a centre and 1 point on a share nine times in ten, but another choice of orbitals often changes a share by 10 to 60% of itself, and typically moves a centre by 0.1 eV, or by 0.3 for an early metal's d and 0.7 for a metal's p."}, "notes": ["Our DFT code projects the states on free atoms' orbitals, made orthogonal by Löwdin's method, and our own script averages over energy, so counts and shares are approximate.", "A shell's centre is the mean energy of the middle 80% of its filled states, over all its element's atoms, and its marks are the means around their 10% and 90% points. Its count includes its share of the bonds, so a formally empty shell has one too.", "In our tests against measurement (in arXiv:1505.05245 and arXiv:2007.11150), r²SCAN put the d states of Zn and Cd 1.6 to 3.2 eV too high.", "Energies are from the Fermi level, and states are counted down to −12 eV, or −17 for Cd 4d. A shell may have gaps between its marks, so its centre is a mean and needn't be a level. Weight in a distant band can pull a mark far out, and the centre too.", "Densities of states are of both spins, and are converged to about 5%, except beside narrow peaks and in dips. Those at the Fermi level are averaged over about 0.1 eV, so beside a steep edge they take in its tail.", "The empty d shell of Sr is projected on for the shares, and not for the counts.", "The d shell of Sr is wide enough to take in part of the neighbours' states, so its weight at the Fermi level can be too high.", "These states are calculated without spin–orbit coupling, which would split Au 5d."], "caution": "Some of these results are doubtful; see the notes after them.", "values": {"filled_shells": {"Au 5d": {"electrons_per_atom": 9.8, "centre_eV": -4.52, "lower_mark_eV": -5.7, "upper_mark_eV": -3.2}, "Cd 4d": {"electrons_per_atom": 10.0, "centre_eV": -9.33, "lower_mark_eV": -9.9, "upper_mark_eV": -8.7}}, "states_at_the_fermi_level_per_eV_per_atom": 0.23, "mean_states_per_eV_per_atom_in_ranges_from_the_fermi_level": {"−1.5 to 0 eV": 0.27, "−0.3 to 0 eV": 0.24, "0 to 0.3 eV": 0.32, "0 to 1.5 eV": 0.32}, "shares_at_the_fermi_level_percent": {"Sr 4d": 24, "Au 5d": 9, "Cd 4d": 1, "the rest": 66}, "states_at_the_fermi_level_per_eV_per_atom_of_its_element": {"Sr 4d": 0.38, "Au 5d": 0.038, "Cd 4d": 0.005}}, "structure": {"cell": {"a": 7.252, "c": 5.608}, "sites": [["Sr", "2a", 0, 0, 0], ["Au", "8h", 0.3058, 0.3058, 0], ["Cd", "4d", 0, 0.5, 0.25]], "relaxed_in": "r²SCAN", "starting_structure": "a calculated one from the Materials Cloud three-dimensional crystals database, as copied in the data set Massive Atomic Diversity"}, "ground_state": {"method": "r²SCAN", "program": "our DFT code", "energy_above_hull_meV_per_atom": 0, "magnetic_order": "none"}, "notes_on_the_results": {"notes": ["Within 1.5 eV of the Fermi level the density of states, per eV and atom and averaged over about 0.1 eV, is highest (0.38) at +0.35 eV. Within 1.5 eV of the Fermi level it is lowest (0.23) at −0.30 eV.", "The rest of the states lies in shells that aren't named, such as most elements' outer s, or in no orbital, as between the atoms. At the Fermi level it is so large that the named shells are a poor description. Most metals' empty p shells aren't projected on, so their neighbours' counts and shares take in part of that weight."]}, "run_times": {"this_property": ["Our DFT code, r²SCAN single point with density of states, 2 runs (7 atoms, 8×8×8 k-mesh, 15×15×15 k-mesh for the density of states): 17 to 29 s each on 16 vCPUs (AMD EPYC).", "Of these, the runs added for the analysis of the shells (methods run: r²SCAN) used 4.5 vCPU-minutes.", "Of these, the runs added for the analysis of the Fermi level (methods run: r²SCAN) used 7.7 vCPU-minutes.", "A calculation may also rest on runs that weren't added for it."]}}